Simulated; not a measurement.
{"formula": "Na2NiF5", "space_group": "C2/c", "property": "refractive index and optical absorption", "method": {"name": "r²SCAN+U by independent particles, moved to HSE06's gap, without excitons, local fields, phonons or spin–orbit coupling", "program": "dft", "known_error": "We have no test on magnets, and in our tests on 54 other crystals with direct gaps over 1.2 eV, it missed the refractive index measured below the gap by 3% on average."}, "notes": ["In a magnet one shift for all transitions is crude, and those within an ion's own shell, which colour many such crystals, are missing.", "The onsets share the error of HSE06's gap. In our tests on 44 magnetic insulators of 3d metals, HSE06 missed the measured gap, mostly an edge of absorption, by 0.7 eV on average, and was usually too wide.", "Coordinates of k are in the reciprocal axes of the conventional cell.", "The remaining notes are on the crystal's structure and ground state.", "In our tests on five chlorides and bromides, the gap in r²SCAN with a U was up to 1.5 eV too narrow. We have tested no fluoride, whose gap may be several eV too narrow.", "r²SCAN+U can choose the wrong magnetic order, or give one to a crystal that really has none."], "structure": {"cell": {"a": 11.472, "b": 5.203, "c": 7.484, "beta": 115.88}, "sites": [["Na", "8f", 0.1391, 0.4914, 0.2717], ["Ni", "4a", 0, 0, 0], ["F", "4e", 0, 0.157, 0.25], ["F", "8f", 0.0724, 0.2961, 0.9692], ["F", "8f", 0.1592, 0.1367, 0.6376]], "relaxed_in": "r²SCAN+U (U = 2.4 eV on Ni)", "starting_structure": "a calculated one from the Alexandria database"}, "values": {"refractive_index_at_long_wavelengths": 1.49, "electronic_permittivity": 2.22, "refractive_index_at_589_nm": 1.51, "refractive_index_at_589_nm_by_polarisation": {"along c": 1.44, "along b": 1.54, "perpendicular to the bc plane": 1.55}, "birefringence_at_long_wavelengths": 0.102, "birefringence_at_589_nm": 0.113, "abbe_number": 30, "onset_of_direct_absorption_at_1_per_μm_eV": 4.41, "onset_above_band_gap_eV": 0.66, "onset_of_direct_absorption_at_10_per_μm_eV": 5.27, "direct_absorption_at_589_nm_per_μm": 0, "efficiency_of_an_ideal_solar_cell_0.5_μm_thick_by_direct_absorption_percent": 0.1}, "ground_state": {"method": "r²SCAN+U", "program": "dft", "energy_above_hull_meV_per_atom": 9, "magnetic_order": "antiferromagnetic"}, "notes_on_the_results": {"notes": ["Every transition is moved up by 1.87 eV, which makes the least direct gap 3.77 eV, as in HSE06. The band gap in HSE06 is 3.75 eV, and without phonons nothing is absorbed between the two.", "The transition across r²SCAN+U's least direct gap, at the zone-boundary point k = (0.5, 0.5, −0.5), is forbidden or nearly so: its Kane energy 2|p|²/m is under 0.01 eV. No transition at that point up to 3.0 eV higher has a mean Kane energy of 1 eV.", "Direct absorption that is under 1 per μm, but can still matter in a thick piece, begins at the least direct gap of 3.77 eV.", "Some polarisation reaches 1 per μm at 4.30 eV, and at 4.94 eV all of them do, a spread of 0.64 eV. The first polarisation lies nearly perpendicular to the bc plane and the last at 5° from c, 86° apart. In between, the strongest absorption falls back to 1.1 per μm, at 4.74 eV.", "Up to 11 eV, the mean ε₂, smoothed by 0.1 eV, has 6 peaks, of which the lowest in energy and the most prominent are 0.25 at 4.5 eV, 1.4 at 5.5 eV, 4.2 at 6.8 eV and 3.3 at 8.4 eV.", "The remaining notes are on the crystal's structure and ground state.", "The crystal lies 9 meV per atom above another structure of this formula, one built by analogy with a form of Na₂MnF₅, in space group P2_1/c."]}, "run_times": {"this_property": ["HSE06 single point with band energies (16 atoms, 36 k-points, bands at 3 k-points, spin-polarised): 64 s on 16 vCPUs (Intel Xeon).", "r²SCAN+U single point with independent-particle optics (16 atoms, 200 k-points, 100-point k-mesh for the optics, 127 bands, k·p interpolation between the k-points, spin-polarised): 72 s on 16 vCPUs (Intel Xeon).", "r²SCAN+U single point with independent-particle optics (16 atoms, 200 k-points, 1 k-point for the optics, 33 empty bands, spin-polarised): 2.9 min on 16 vCPUs (Intel Xeon).", "Together these used 82 vCPU-minutes."]}}